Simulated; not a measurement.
{"case": "Sb in place of Ge or Si at the interface of Si₀.₇₅Ge₀.₂₅ on Si(001)", "method": "The results below are calculated by density functional theory, and not measured. Each follows the name of its functional. The learned potential PET-MAD relaxed 172 starting structures. From its lowest and displacements of the best, r²SCAN in our DFT code (PAW, 500 eV, Gaussian smearing of 0.1 eV) relaxed 23 to 0.02 eV/Å on a shifted 3×3 k-mesh, and gave the listed sites' values on 7×7. The cell keeps the clean superlattice's size. HSE06, also in our DFT code, ran on the whole cell at r²SCAN's structures. Its value is its difference from r²SCAN on 3×3, added to r²SCAN's. Taking that on 2×2 instead moves the energies and shifts that are given by up to 0.01 eV. Band edges are the bulk crystal's in the same functional, placed in the cell by the potential at its atoms. For the lower density, only each region's lowest site, and any undistorted rival of a distorted one, were relaxed again by r²SCAN in a wider cell, with spin where they had it and values on 4×4. The meshes leave a change of under about 0.03 eV between the densities unresolved. A site has spin only where a moment is given. Nothing has spin–orbit coupling.", "check_against_measurements": "Eight partition energies, of B, P and As between Si or Ge and SiGe and of Be and Zn at junctions on GaAs and InP, were compared with values worked out from measured concentrations, after scaling to the measured alloy where that differed. r²SCAN had the preferred side right in all eight and missed them by 0.05 eV (root mean square), and HSE06 by 0.07 eV, against 0.12 eV for guessing no preference. Arsenic was tested only against Ge, and the values on Si are means over two ordered alloys, of which that with 25% Ge gave P no preference. No measurement tested the segregation energies to the interface itself, the shifts, the offsets, any interstitial, any other dopant or host, or any other sort of junction.", "numerical_checks": "In 13 cases at such junctions, r²SCAN single points in VASP came within 0.02 eV of our DFT code's for one segregation energy each and any shift, and a finer k-mesh moved those by up to 0.02 eV. A longer search found no lower site for that energy. In eight more, with Li, Na, Cu, Br, Tl, Pb, Sc and Cd, r²SCAN in VASP came within 0.03 eV.", "limits": "This is one ordered interface at 0 K, with one dopant atom in each cell. It has no steps, dislocations, vacancies, clusters or second phases, which can dominate a real sample, and nothing tests whether so much of the dopant would dissolve.", "interface": "Calculated figures here are r²SCAN's, unless another method is named. The cell is a coherent (001) superlattice of 27 Å of Si and 28 Å of Si₀.₇₅Ge₀.₂₅, in the diamond structure, at r²SCAN's lattice constant of Si (a = 5.444 Å). The Si₀.₇₅Ge₀.₂₅ is compressed by 0.9% in the plane. The Si₀.₇₅Ge₀.₂₅ is an ordered stand-in for the random alloy, in which every atom has one Ge and three Si neighbours. Its planes come in pairs, alternately of pure Si and half Ge, and it ends at both faces in one plane of pure Si. The atoms and the period were relaxed in r²SCAN from the ideal lattice's sites. No intermixed or stepped interface was tried, and there are no dislocations.", "definitions": "The segregation energy is that of the cell with Sb on the lowest site found at the interface, less that with it on the lowest found in one side's interior, both in place of Ge or Si. It is negative where the dopant prefers the interface, which reaches from about 3.6 Å under the boundary to 2.8 Å over it. The boundary is the height at which Si, below, meets Si₀.₇₅Ge₀.₂₅. The energies in sites count from that lowest site at the interface. Every cell is neutral and has one dopant, so in an interior too the dopants form a sheet. Its carriers can pass to the other side, 1 to 2 nm away, so that reference isn't a bulk crystal's at a set Fermi level. The shift is the rise that the dopant gives to the bands of Si₀.₇₅Ge₀.₂₅ against those of Si, from the electrostatic potential at each side's deep atoms, followed along its slope to the boundary. Only one of the cell's two interfaces is doped. An offset is the edge of Si₀.₇₅Ge₀.₂₅ less that of Si. Sb was also tried as an interstitial, with DFT only where the potential put that near the lowest. Sites that replace different atoms are compared at the chemical potentials that the crystals Si and Si₃Ge set.", "warnings": ["The alloy is one ordered arrangement. In r²SCAN two such alloys on Si departed from a steady trend with Ge by about 0.1 eV in the conduction offset and 0.06 eV in donors' energies, so smaller values needn't have a random alloy's sign."], "dopant_density_in_1e14_per_cm2": 1.69, "segregation_energy_eV": {"from the interior of Si": {"r2SCAN": -0.02, "HSE06": -0.03}, "from the interior of Si₀.₇₅Ge₀.₂₅": {"r2SCAN": 0.01, "HSE06": 0.01}}, "band_offset_shift_eV": {"r2SCAN": null, "HSE06": null}, "lowest_site_at_the_interface": {"relaxed_in": "r2SCAN", "place": "the second atomic layer of Si₀.₇₅Ge₀.₂₅", "sort": "in place of Ge", "height_over_the_boundary_A": 2.1, "neighbours": "3 Si at 2.56 Å and 1 Ge at 2.61 Å", "replaces_atom": 85}, "partition_energy_eV": {"inside Si₀.₇₅Ge₀.₂₅ less inside Si": {"r2SCAN": -0.03, "HSE06": -0.04}}, "band_offsets_eV": {"r2SCAN": {"clean": {"valence": 0.17, "conduction": -0.06}}, "HSE06": {"clean": {"valence": 0.2, "conduction": -0.05}}}, "at_a_lower_density_in_r2SCAN": {"dopant_density_in_1e14_per_cm2": 0.84, "segregation_energy_eV": {"from the interior of Si": -0.03, "from the interior of Si₀.₇₅Ge₀.₂₅": 0.01}, "band_offset_shift_eV": null, "neighbours_at_the_interface": "3 Si at 2.56 Å and 1 Ge at 2.61 Å"}, "sites": [{"relaxed_in": "r2SCAN", "place": "the interior of Si", "sort": "in place of Si", "height_over_the_boundary_A": -14.3, "neighbours": "4 Si at 2.56 Å", "replaces_atom": 37, "counts_as_the_interface": false, "energy_eV": {"r2SCAN": 0.02, "HSE06": 0.03}}, {"relaxed_in": "r2SCAN", "place": "the sixth atomic layer of Si", "sort": "in place of Si", "height_over_the_boundary_A": -7.5, "neighbours": "4 Si at 2.56 Å", "replaces_atom": 57, "counts_as_the_interface": false, "energy_eV": {"r2SCAN": 0.02}}, {"relaxed_in": "r2SCAN", "place": "the third atomic layer of Si", "sort": "in place of Si", "height_over_the_boundary_A": -3.4, "neighbours": "4 Si at 2.56 to 2.57 Å", "replaces_atom": 71, "counts_as_the_interface": true, "energy_eV": {"r2SCAN": 0.01}, "band_offset_shift_eV": {"r2SCAN": null}}, {"relaxed_in": "r2SCAN", "place": "the second atomic layer of Si", "sort": "in place of Si", "height_over_the_boundary_A": -2.0, "neighbours": "4 Si at 2.56 to 2.57 Å", "replaces_atom": 75, "counts_as_the_interface": true, "energy_eV": {"r2SCAN": 0.01, "HSE06": 0.01}, "band_offset_shift_eV": {"r2SCAN": null, "HSE06": null}}, {"relaxed_in": "r2SCAN", "place": "the first atomic layer of Si", "sort": "in place of Si", "height_over_the_boundary_A": -0.7, "neighbours": "4 Si at 2.56 to 2.57 Å", "replaces_atom": 77, "counts_as_the_interface": true, "energy_eV": {"r2SCAN": 0.04}, "band_offset_shift_eV": {"r2SCAN": null}}, {"relaxed_in": "r2SCAN", "place": "the second atomic layer of Si₀.₇₅Ge₀.₂₅", "sort": "in place of Ge", "height_over_the_boundary_A": 2.1, "neighbours": "3 Si at 2.56 Å and 1 Ge at 2.61 Å", "replaces_atom": 85, "counts_as_the_interface": true, "energy_eV": {"r2SCAN": 0.0, "HSE06": 0.0}, "band_offset_shift_eV": {"r2SCAN": null, "HSE06": null}}, {"relaxed_in": "r2SCAN", "place": "the second atomic layer of Si₀.₇₅Ge₀.₂₅", "sort": "in place of Si", "height_over_the_boundary_A": 2.1, "neighbours": "3 Si at 2.55 to 2.56 Å and 1 Ge at 2.60 Å", "replaces_atom": 87, "counts_as_the_interface": true, "energy_eV": {"r2SCAN": 0.04}, "band_offset_shift_eV": {"r2SCAN": null}}, {"relaxed_in": "r2SCAN", "place": "the interior of Si₀.₇₅Ge₀.₂₅", "sort": "in place of Ge", "height_over_the_boundary_A": 13.1, "neighbours": "3 Si at 2.56 Å and 1 Ge at 2.60 Å", "replaces_atom": 117, "counts_as_the_interface": false, "energy_eV": {"r2SCAN": -0.01, "HSE06": -0.01}}, {"relaxed_in": "r2SCAN", "place": "the interior of Si₀.₇₅Ge₀.₂₅", "sort": "in place of Si", "height_over_the_boundary_A": 13.1, "neighbours": "3 Si at 2.56 Å and 1 Ge at 2.60 Å", "replaces_atom": 119, "counts_as_the_interface": false, "energy_eV": {"r2SCAN": 0.02}}], "change_in_an_electrons_potential_energy": {"about": "In r²SCAN, with the dopant on that lowest site: the median over the other atoms in slices of 4 Å, against the deep atoms of Si.", "height_over_the_boundary_A": [-26, -22, -18, -14, -10, -6, -2, 2, 6, 10, 15, 18, 21, 26], "eV": [0.03, 0.03, 0.02, 0.01, -0.02, -0.08, -0.21, -0.38, -0.22, -0.07, -0.01, 0.01, 0.02, 0.03]}, "why_null": ["For r²SCAN's shift, HSE06's shift, the lower density's shift and a shift in sites: the doped cell has a partly filled band or bent bands, so that the shift depends on where it's read."], "structures": {"about": "Cartesian positions in Å, both relaxed in r²SCAN. The doped one has the lowest site at the interface, and began from PET-MAD's relaxed structure. Atoms count from 1.", "cell": [[7.6995, 0.0, 0.0], [0.0, 7.6995, 0.0], [0.0, 0.0, 54.8742]], "boundary_z": 27.24, "clean": ["Si 3.846 1.933 0.700", "Si -0.004 5.783 0.701", "Si 3.846 5.768 0.700", "Si -0.004 1.918 0.701", "Si 0.004 0.001 2.069", "Si 3.854 3.850 2.068", "Si 3.840 0.001 2.056", "Si -0.010 3.850 2.056", "Si 1.925 0.001 3.429", "Si 5.775 3.850 3.429", "Si 5.769 0.001 3.417", "Si 1.920 3.850 3.417", "Si 1.923 1.928 4.784", "Si 5.772 5.778 4.784", "Si 1.923 5.772 4.784", "Si 5.773 1.923 4.784", "Si 3.848 1.926 6.145", "Si -0.002 5.776 6.145", "Si 3.848 5.774 6.145", "Si -0.002 1.924 6.145", "Si -0.001 0.000 7.507", "Si 3.849 3.850 7.507", "Si 3.847 0.000 7.505", "Si -0.003 3.850 7.505", "Si 1.924 0.000 8.868", "Si 5.773 3.850 8.868", "Si 5.773 0.000 8.866", "Si 1.923 3.850 8.866", "Si 1.923 1.925 10.228", "Si 5.774 5.775 10.228", "Si 1.924 5.774 10.228", "Si 5.773 1.925 10.228", "Si 3.849 1.925 11.589", "Si -0.001 5.775 11.589", "Si 3.849 5.774 11.589", "Si -0.001 1.925 11.589", "Si -0.001 0.000 12.950", "Si 3.849 3.850 12.950", "Si 3.849 0.000 12.950", "Si -0.001 3.850 12.950", "Si 1.924 0.000 14.311", "Si 5.774 3.850 14.311", "Si 5.774 0.000 14.311", "Si 1.924 3.850 14.311", "Si 1.925 1.925 15.672", "Si 5.774 5.775 15.672", "Si 1.924 5.775 15.672", "Si 5.774 1.925 15.671", "Si 3.850 1.925 17.033", "Si 0.000 5.774 17.033", "Si 3.849 5.775 17.033", "Si 0.000 1.926 17.032", "Si 0.000 0.000 18.393", "Si 3.849 3.850 18.392", "Si 3.850 0.000 18.395", "Si 0.001 3.850 18.394", "Si 1.924 0.001 19.754", "Si 5.774 3.850 19.753", "Si 5.776 0.000 19.755", "Si 1.926 3.850 19.755", "Si 1.926 1.924 21.116", "Si 5.776 5.774 21.115", "Si 1.926 5.776 21.115", "Si 5.775 1.927 21.115", "Si 3.851 1.923 22.476", "Si 0.001 5.772 22.476", "Si 3.851 5.778 22.476", "Si 0.001 1.928 22.476", "Si -0.001 0.001 23.831", "Si 3.849 3.851 23.831", "Si 3.854 0.001 23.844", "Si 0.005 3.851 23.844", "Si 1.919 0.001 25.192", "Si 5.769 3.850 25.192", "Si 5.784 0.001 25.205", "Si 1.934 3.850 25.205", "Si 1.928 1.918 26.560", "Si 5.777 5.768 26.560", "Si 1.928 5.782 26.560", "Si 5.777 1.933 26.560", "Si 3.853 1.898 27.918", "Si 0.003 5.748 27.918", "Si 3.853 5.802 27.918", "Si 0.003 1.952 27.918", "Ge -0.027 0.001 29.292", "Ge 3.822 3.850 29.292", "Si 3.879 0.001 29.307", "Si 0.029 3.850 29.307", "Ge 1.944 0.000 30.704", "Ge 5.794 3.849 30.704", "Si 5.760 0.000 30.717", "Si 1.910 3.850 30.717", "Si 1.927 1.941 32.093", "Si 5.776 5.791 32.093", "Si 1.927 5.758 32.093", "Si 5.776 1.908 32.093", "Si 3.851 1.904 33.449", "Si 0.002 5.754 33.448", "Si 3.851 5.795 33.448", "Si 0.002 1.945 33.448", "Ge -0.022 0.000 34.829", "Ge 3.828 3.850 34.829", "Si 3.871 0.000 34.832", "Si 0.022 3.849 34.832", "Ge 1.947 -0.001 36.241", "Ge 5.796 3.849 36.241", "Si 5.756 -0.001 36.242", "Si 1.907 3.849 36.242", "Si 1.925 1.943 37.624", "Si 5.775 5.793 37.624", "Si 1.925 5.755 37.624", "Si 5.775 1.905 37.624", "Si 3.850 1.905 38.979", "Si 0.000 5.754 38.980", "Si 3.850 5.794 38.980", "Si 0.000 1.944 38.980", "Ge -0.022 0.000 40.361", "Ge 3.828 3.849 40.361", "Si 3.869 0.000 40.362", "Si 0.018 3.849 40.363", "Ge 1.946 0.000 41.774", "Ge 5.795 3.850 41.773", "Si 5.754 -0.001 41.772", "Si 1.904 3.850 41.772", "Si 1.923 1.944 43.155", "Si 5.773 5.794 43.155", "Si 1.923 5.755 43.155", "Si 5.773 1.905 43.155", "Si 3.848 1.905 44.511", "Si -0.002 5.756 44.510", "Si 3.848 5.793 44.510", "Si -0.002 1.943 44.511", "Ge -0.023 -0.001 45.893", "Ge 3.827 3.850 45.893", "Si 3.866 -0.001 45.892", "Si 0.017 3.850 45.892", "Ge 1.945 0.000 47.306", "Ge 5.795 3.850 47.306", "Si 5.752 0.000 47.302", "Si 1.901 3.849 47.302", "Si 1.922 1.945 48.687", "Si 5.772 5.795 48.686", "Si 1.922 5.754 48.686", "Si 5.772 1.904 48.686", "Si 3.847 1.909 50.042", "Si -0.003 5.758 50.042", "Si 3.847 5.791 50.042", "Si -0.003 1.941 50.041", "Ge -0.020 0.000 51.430", "Ge 3.830 3.850 51.430", "Si 3.864 0.000 51.417", "Si 0.014 3.850 51.418", "Ge 1.952 0.001 52.843", "Ge 5.801 3.850 52.842", "Si 5.745 0.000 52.828", "Si 1.895 3.850 52.828", "Si 1.921 1.952 54.216", "Si 5.771 5.802 54.217", "Si 1.921 5.748 54.217", "Si 5.771 1.899 54.217"], "doped": ["Si 3.862 1.928 0.683", "Si 0.012 5.778 0.683", "Si 3.862 5.763 0.683", "Si 0.012 1.913 0.683", "Si 0.021 -0.004 2.048", "Si 3.870 3.846 2.048", "Si 3.856 -0.004 2.035", "Si 0.006 3.846 2.035", "Si 1.941 -0.005 3.406", "Si 5.791 3.845 3.406", "Si 5.785 -0.005 3.393", "Si 1.935 3.845 3.393", "Si 1.939 1.923 4.758", "Si 5.789 5.773 4.758", "Si 1.939 5.767 4.758", "Si 5.789 1.917 4.758", "Si 3.864 1.921 6.116", "Si 0.014 5.771 6.116", "Si 3.864 5.769 6.116", "Si 0.014 1.919 6.116", "Si 0.016 -0.005 7.475", "Si 3.866 3.845 7.475", "Si 3.864 -0.005 7.473", "Si 0.014 3.845 7.473", "Si 1.941 -0.005 8.833", "Si 5.791 3.845 8.833", "Si 5.790 -0.005 8.831", "Si 1.940 3.845 8.831", "Si 1.941 1.920 10.190", "Si 5.791 5.770 10.190", "Si 1.941 5.769 10.190", "Si 5.791 1.919 10.190", "Si 3.866 1.920 11.548", "Si 0.016 5.770 11.548", "Si 3.866 5.770 11.548", "Si 0.016 1.919 11.549", "Si 0.017 -0.005 12.907", "Si 3.867 3.845 12.905", "Si 3.867 -0.005 12.906", "Si 0.017 3.845 12.906", "Si 1.942 -0.005 14.265", "Si 5.791 3.845 14.264", "Si 5.792 -0.005 14.265", "Si 1.943 3.845 14.264", "Si 1.944 1.920 15.622", "Si 5.792 5.769 15.623", "Si 1.944 5.769 15.622", "Si 5.792 1.920 15.622", "Si 3.868 1.920 16.982", "Si 0.018 5.768 16.979", "Si 3.868 5.769 16.982", "Si 0.018 1.921 16.979", "Si 0.019 -0.005 18.333", "Si 3.868 3.844 18.340", "Si 3.869 -0.005 18.340", "Si 0.019 3.845 18.340", "Si 1.940 -0.005 19.693", "Si 5.794 3.845 19.698", "Si 5.797 -0.005 19.694", "Si 1.944 3.845 19.700", "Si 1.942 1.916 21.055", "Si 5.797 5.772 21.054", "Si 1.942 5.773 21.055", "Si 5.797 1.918 21.055", "Si 3.870 1.911 22.407", "Si 0.020 5.768 22.418", "Si 3.870 5.780 22.406", "Si 0.020 1.921 22.418", "Si 0.017 -0.005 23.774", "Si 3.868 3.846 23.740", "Si 3.873 -0.004 23.781", "Si 0.023 3.845 23.782", "Si 1.940 -0.005 25.134", "Si 5.775 3.845 25.113", "Si 5.800 -0.005 25.147", "Si 1.966 3.845 25.124", "Si 1.975 1.923 26.489", "Si 5.767 5.754 26.490", "Si 1.975 5.767 26.489", "Si 5.767 1.936 26.490", "Si 3.871 1.903 27.886", "Si 0.022 5.620 27.781", "Si 3.871 5.787 27.886", "Si 0.022 2.073 27.780", "Sb 0.000 -0.003 29.274", "Ge 3.839 3.845 29.271", "Si 3.903 -0.004 29.261", "Si 0.046 3.846 29.307", "Ge 2.102 -0.004 30.816", "Ge 5.803 3.846 30.698", "Si 5.654 -0.004 30.815", "Si 1.935 3.845 30.708", "Si 1.949 1.973 32.130", "Si 5.781 5.758 32.127", "Si 1.949 5.718 32.130", "Si 5.781 1.934 32.127", "Si 3.866 1.916 33.488", "Si 0.014 5.748 33.467", "Si 3.866 5.776 33.488", "Si 0.015 1.944 33.467", "Ge -0.007 -0.003 34.847", "Ge 3.844 3.846 34.883", "Si 3.885 -0.003 34.852", "Si 0.037 3.846 34.855", "Ge 1.961 -0.003 36.262", "Ge 5.821 3.846 36.276", "Si 5.770 -0.003 36.262", "Si 1.914 3.846 36.275", "Si 1.937 1.938 37.647", "Si 5.792 5.794 37.646", "Si 1.937 5.755 37.646", "Si 5.792 1.898 37.647", "Si 3.864 1.901 38.995", "Si 0.015 5.755 39.001", "Si 3.864 5.792 38.995", "Si 0.015 1.938 39.001", "Ge -0.007 -0.003 40.383", "Ge 3.843 3.847 40.374", "Si 3.884 -0.003 40.377", "Si 0.034 3.847 40.377", "Ge 1.963 -0.003 41.788", "Ge 5.810 3.847 41.786", "Si 5.768 -0.003 41.787", "Si 1.919 3.847 41.784", "Si 1.939 1.942 43.165", "Si 5.788 5.791 43.165", "Si 1.939 5.751 43.165", "Si 5.788 1.903 43.165", "Si 3.864 1.904 44.518", "Si 0.014 5.752 44.517", "Si 3.864 5.790 44.518", "Si 0.014 1.941 44.517", "Ge -0.007 -0.003 45.897", "Ge 3.843 3.847 45.898", "Si 3.882 -0.003 45.896", "Si 0.033 3.847 45.896", "Ge 1.961 -0.003 47.306", "Ge 5.811 3.846 47.307", "Si 5.767 -0.003 47.303", "Si 1.917 3.846 47.303", "Si 1.938 1.942 48.684", "Si 5.788 5.792 48.684", "Si 1.938 5.751 48.684", "Si 5.788 1.901 48.684", "Si 3.863 1.905 50.036", "Si 0.013 5.755 50.036", "Si 3.863 5.787 50.036", "Si 0.013 1.937 50.036", "Ge -0.004 -0.004 51.423", "Ge 3.845 3.846 51.422", "Si 3.879 -0.004 51.409", "Si 0.029 3.846 51.409", "Ge 1.967 -0.004 52.831", "Ge 5.817 3.846 52.831", "Si 5.761 -0.004 52.816", "Si 1.911 3.846 52.816", "Si 1.937 1.948 54.202", "Si 5.786 5.797 54.202", "Si 1.937 5.744 54.202", "Si 5.786 1.894 54.202"]}, "run_times": ["r²SCAN relaxation in our DFT code, 28 runs (160 to 320 atoms): 84 to 252 s each on 16 vCPUs (AMD EPYC, Intel Xeon).", "search of the dopant's sites with the learned potential PET-MAD (160 atoms): 484 s on 16 vCPUs (AMD EPYC).", "r²SCAN single point in our DFT code, 31 runs (2 to 160 atoms): 4 to 430 s each on 16 vCPUs (AMD EPYC).", "run in our DFT code that needed a larger machine (160 atoms): 154 s on 16 vCPUs (AMD EPYC).", "HSE06 single point in our DFT code (160 atoms): 221 s on 60 vCPUs (Intel Xeon).", "HSE06 single point in our DFT code, 4 runs (160 atoms): 142 to 165 s each on 32 vCPUs (AMD EPYC).", "HSE06 single point in our DFT code, 7 runs (2 to 160 atoms): 7 to 150 s each on 16 vCPUs (AMD EPYC).", "r²SCAN single point in our DFT code (320 atoms): 322 s on 60 vCPUs (Intel Xeon).", "r²SCAN single point in our DFT code, 3 runs (320 atoms): 343 to 361 s each on 32 vCPUs (AMD EPYC).", "r²SCAN band edges of a bulk crystal in our DFT code, 4 runs (2 to 8 atoms): 4 to 18 s each on 16 vCPUs (AMD EPYC).", "HSE06 band edges of a bulk crystal in our DFT code, 2 runs (2 to 8 atoms): 6 to 17 s each on 16 vCPUs (AMD EPYC)."]}